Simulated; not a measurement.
{"formula": "Y2RuGe", "space_group": "Amm2", "property": "optical response and colour of a metal", "method": {"name": "r²SCAN", "program": "dft", "known_error": "In our tests on 21 metals, its reflectance near 633 nm missed the measured one by 4 percentage points in the median, but by 19 to 28 in copper, TiN and AuAl₂, and in an earlier test by 38 in VN."}, "notes": ["The spectrum is that of independent particles, without local fields or spin–orbit coupling. The free electrons' damping isn't calculated, but taken as 0.1 eV. The transitions between bands are smeared by 0.1 eV, and their lifetimes, which would smooth peaks and dips, are left out.", "A reflectance is a flat surface's at normal incidence, and the colour is that of its mirror reflection in daylight. They and ε are means over polarisations. The film is free-standing and has that mean ε, and the sunlight is AM1.5G. The sphere is far smaller than the wavelength, and a value for a range is a mean over photon energy.", "The lowest plasmon is taken as the first energy at which ε₁ rises through zero with an ε₂ under 2, or under 5 if that zero is sharp. The strongest peak of energy loss can lie far higher."], "values": {"unscreened_plasma_energy_of_free_electrons_eV": 2.89, "least_unscreened_plasma_energy_over_polarisations_eV": 2.15, "polarisation_of_plasmon_and_onset": "along a", "lowest_plasmon_eV": 7.9, "interband_onset_eV": null, "reflectance_percent": {"450 nm": 52, "550 nm": 55, "633 nm": 60, "650 nm": 60}, "permittivity_at_633_nm": {"ε1": -3.9, "ε2": 23}, "interband_ε2": {"0.5 eV": 42, "0.75 eV": 46, "1 eV": 41, "1.25 eV": 34, "1.5 eV": 26, "2 eV": 22, "3 eV": 14, "5 eV": 6.2}, "plasmonic_quality_−ε1/ε2_at_633_nm": 0.17, "colour_CIELAB": {"L*": 80, "a*": 1, "b*": 4, "C*": 4}, "sunlight_absorbed_by_an_opaque_piece_percent": 42, "daylight_through_a_10_nm_film_percent": 23, "width_of_hyperbolic_range_eV": 0.0, "absorption_of_a_small_sphere_in_water_um2_per_um3": {"400 to 700 nm": 16, "700 to 1350 nm": 4.6}, "mean_interband_ε2_from_800_to_2500_nm": 39}, "structure": {"cell": {"a": 3.804, "b": 4.265, "c": 10.936}, "sites": [["Y", "2a", 0, 0, 0], ["Y", "2b", 0.5, 0, 0.2819], ["Ru", "2a", 0, 0, 0.7314], ["Ge", "2b", 0.5, 0, 0.579]], "relaxed_in": "r²SCAN", "starting_structure": "a calculated one from the Alexandria database"}, "ground_state": {"method": "r²SCAN", "program": "dft", "energy_above_hull_meV_per_atom": 54, "magnetic_order": "none"}, "notes_on_the_results": {"notes": ["The free electrons' plasma energy is 2.89 eV (3.3 along a, 3.1 along b and 2.1 along c). The plasmon is given for light polarised along a, where the crystal conducts best. That polarisation's ε₁ first rises through zero at 0.36 eV, but with an ε₂ of 49 that is too damped to count as a plasmon. The lowest zero that is sharp, or has little loss, is the plasmon at 7.90 eV. By axis, the lowest plasmons are: 7.90 eV (a zero at 0.36 eV is too damped) along a, none under 8 eV (a zero at 0.34 eV is too damped) along b and none under 8 eV (a zero at 0.28 eV is too damped) along c.", "Up to 8 eV, the mean ε₂ of the transitions between bands has a local peak of 51 at 0.7 eV. For light polarised along a, the ε₂ of the transitions between bands is already over 1 at 0.3 eV, the lowest energy that is looked at, so no onset is given. A clear window, in which it stays under 1 just above the plasmon, is looked for only where the plasmon lies under 5 eV.", "At 633 nm, by axis, ε is −11 + 24i along a, −3.5 + 23i along b and 2.9 + 24i along c. Depending on the polarisation, it reflects 66% along a, 59% along b and 54% along c, a contrast of 12 points.", "The absorption of a small sphere of it in water has no strong, clear peak between 0.5 and 5 eV, but rises to 72 μm² per μm³ by 5 eV. The sphere's plasmon needs ε₁ near −3.5 and a small ε₂.", "From 0.70 eV to 2.23 eV, ε₁ is negative for one polarisation and positive for another, and that is the widest of several such stretches. But to count as hyperbolic it has to be larger in size than ε₂ in both, and no such range is 0.05 eV wide. Within that stretch it comes nearest at 1.82 eV, where ε is −9.6 + 31i along a, 1.2 + 26i along b and 7.2 + 23i along c."]}, "run_times": {"this_property": ["r²SCAN single point with independent-particle optics (4 atoms, 640 k-points, 160-point k-mesh for the optics, 68 bands, k·p interpolation between the k-points): 29 s on 4 vCPUs (AMD EPYC)."]}}